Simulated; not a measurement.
{"formula": "Rb2NpF8", "space_group": "I4/mmm", "property": "Mössbauer parameters", "of": {"nucleus": "237Np"}, "method": {"name": "r²SCAN", "program": "dft", "known_error": "In our tests its isomer shifts missed 6 measured ones by 6 mm/s on average, of a range of 92."}, "notes": ["The parameters are for atoms at rest. They are calculated with harder PAW data than usual. Velocities are for the γ ray of 59.54 keV. They are calculated without the U, on the structure and in the magnetic order that r²SCAN+U gave. The coupling is eQVzz, for the ground level's tabulated quadrupole moment Q of +3886 mb (Stone, IAEA, INDC(NDS)-0833, 2021).", "The isomer shift is against NpAl₂, from the density at the nucleus by a straight line that is fitted to the measured shifts of 6 sites. So few sites, of which only one is in a metal, make the known error itself unsure. The one of Np(VI) was missed by 16 mm/s when it was left out of the fit. We haven't compared this nucleus's calculated couplings with measured ones.", "Spin–orbit coupling is left out, which can move the gradients at and beside Np. In our tests it moved some heavy elements' by next to nothing, and Bi's in Bi₂Se₃ by over half.", "The gradients are those of the magnetic state, whose order, uneven filling of the orbitals or slight distortion can give a site a gradient or an asymmetry that the structure's symmetry forbids.", "The line was fitted to shifts from −57 to +35 mm/s, so one outside that range may be further off.", "The remaining notes are on the crystal's structure and ground state.", "The ground state's moments on neptunium are the spins alone, without the orbital moments that spin–orbit coupling brings. The real moments on neptunium, and their order, may be quite different, or they may vanish.", "With spin–orbit coupling a gap in r²SCAN+U is usually too narrow, so it needn't be nearer the real one than the gap without.", "r²SCAN+U can choose the wrong magnetic order, or give one to a crystal that really has none."], "caution": "The crystal's structure or ground state is in some doubt; see the notes after the results.", "structure": {"cell": {"a": 6.646, "c": 10.94}, "sites": [["Rb", "4d", 0, 0.5, 0.25], ["Np", "2a", 0, 0, 0], ["F", "16m", 0.184, 0.184, 0.1115]], "relaxed_in": "r²SCAN+U (U = 1 eV on Np)", "starting_structure": "a calculated one, made by putting other elements into a structure from the Materials Project or the Crystallography Open Database and relaxing it with the learned potential PET-OMat"}, "values": {"sites": {"Np": {"isomer_shift_mm_per_s": -59, "quadrupole_coupling_mm_per_s": null}}}, "ground_state": {"method": "r²SCAN+U", "program": "dft", "energy_above_hull_meV_per_atom": 0, "magnetic_order": "ferromagnetic", "kind_of_order_is_decided_in_this_method": false}, "notes_on_the_results": {"notes": ["At Np the calculation gives a quadrupole coupling eQVzz of +5.79 mm/s, from Vzz = +2.96 along c and η = 0, with Vzz in 10²¹ V/m².", "No quadrupole coupling is given as a value, since the f shell may be partly filled, and this calculation can't be relied on for which of its orbitals are filled.", "No hyperfine field is given, since at Np it usually comes mostly from the 5f electrons' orbital moment, which needs spin–orbit coupling.", "The remaining notes are on the crystal's structure and ground state.", "The magnetic order is undecided, since the lowest states are too close to rank with confidence.", "The gap depends on the order: in r²SCAN+U and on the same k-points, another state, with opposed spins and no net moment, has a gap that is 0.09 eV wider.", "The electrons with a U may settle in several states, and this is the lowest that a search found in this cell."]}, "run_times": {"this_property": ["r²SCAN single point, 2 runs (11 atoms, spin-polarised): 24 s (75 k-points) and 42 s (200 k-points) on 4 vCPUs (Intel Xeon).", "r²SCAN single point with electric field gradients (11 atoms, 200 k-points, spin-polarised, 800 eV cutoff): 2.2 min on 4 vCPUs (Intel Xeon).", "Together these used 13 vCPU-minutes."]}}